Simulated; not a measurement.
{"formula": "MgZnSi2As4", "space_group": "I-4", "property": "Pockels effect", "method": {"name": "r²SCAN perturbation theory for χ⁽²⁾, the Raman tensors, the Born charges and the vibrations at Γ, in a clamped cell at 0 K and at low optical frequency", "program": "The DFT code, with our own scripts for combining those by Veithen, Gonze and Ghosez's formula", "known_error": "In our tests on three crystals whose gaps in r²SCAN are under 1.5 eV, CdSe's r was 0.9 times the measured one, GaAs's 1.4 times, and CuCl's had the wrong sign."}, "notes": ["r is in Voigt's notation, with x, y and z along a, b and c. Symmetry gives the entries that aren't listed, and all change sign in the inverted crystal.", "Each largest value is over all polarisations of the light and directions of the field. The field's sense, which isn't given, is the one that makes r positive, and its parts' signs follow that.", "A field E changes the refractive index n by −n³rE/2.", "The remaining notes are on the crystal's structure and ground state.", "The gap in r²SCAN is typically 20 to 30% too narrow, by our tests."], "values": {"largest_r_pm_per_V": 3.15, "largest_n3r_pm_per_V": 98.1, "largest_n3r_over_the_permittivity_along_the_field_pm_per_V": 8.28, "of_the_largest_r": {"light_polarised": "at θ = 57° from z and φ = 45° from x", "field": "at θ = 50° from z and φ = 45° from x", "electrons_part_pm_per_V": 3.72, "ions_part_pm_per_V": -0.56, "clamped_permittivity_along_the_field": 11.8, "vibrations_that_give_most": [{"frequency_cm-1": 368, "part_pm_per_V": -0.14, "kinetic_energy": "72% on Si and 27% on As"}, {"frequency_cm-1": 136, "part_pm_per_V": -0.13, "kinetic_energy": "71% on As and 16% on Si"}, {"frequency_cm-1": 307, "part_pm_per_V": -0.09, "kinetic_energy": "79% on Mg and 18% on As"}]}, "r_pm_per_V": {"r63": -2.86, "r41": -2.66, "r13": -0.04, "r51": -0.01}, "electrons_parts_pm_per_V": {"r63": -3.27, "r41": -3.2, "r13": -0.01, "r51": -0.01}, "ions_parts_pm_per_V": {"r63": 0.42, "r41": 0.54, "r13": -0.04, "r51": 0.0}, "refractive_indices_for_light_polarised": {"across c": 3.135, "along c": 3.171}}, "structure": {"cell": {"a": 5.742, "c": 10.893}, "sites": [["Mg", "2a", 0, 0, 0], ["Zn", "2c", 0, 0.5, 0.25], ["Si", "2b", 0, 0, 0.5], ["Si", "2d", 0, 0.5, 0.75], ["As", "8g", 0.2253, 0.2425, 0.6282]], "relaxed_in": "r²SCAN", "starting_structure": "a calculated one from the Open Quantum Materials Database"}, "ground_state": {"method": "r²SCAN", "program": "dft", "energy_above_hull_meV_per_atom": 14, "magnetic_order": "none"}, "notes_on_the_results": {"notes": ["The electrons' response keeps r²SCAN's own gap, which is about 1.5 eV on its k-mesh, though a mesh can miss the band edges. The cell is clamped, as above its acoustic resonances, so the part that a piezoelectric strain adds is left out.", "The product n³r is largest for about the same light and field as r.", "The ratio of n³r to the clamped permittivity along the field is largest for about the same light and field as r."]}, "run_times": {"this_property": ["r²SCAN DFPT Raman tensors and χ⁽²⁾ with their ground state (8 atoms, 4×4×4 k-mesh, 8×8×8 k-mesh for the density and further k-points of its own for the field's response): 5.9 min on 16 vCPUs (AMD EPYC).", "r²SCAN DFPT Γ-point phonons, permittivity and Born charges with their ground state (8 atoms, 128 k-points, further k-points of its own for the field's response): 58 s on 16 vCPUs (AMD EPYC).", "Together these used 1.8 vCPU-hours."]}}